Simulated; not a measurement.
{"material": "Sb(0001) on SiC(110) (zinc blende structure)", "family": "metal films on covalent crystals", "design": {"metal": "Sb(0001)", "substrate": "SiC(110)"}, "interface": "Sb(0001) on SiC(110) (zinc blende structure)", "metal_structure": "α-arsenic", "model": "A clean film on a clean face, at 0 K. It is strained to a common cell with at least six of its atoms to a layer, and never to a smaller one or a multiple of that, even where the two lattices match, so it usually meets the face at many different sites. The work of adhesion is the work to part them, or twice the metal's surface energy if that is less. The contact angle follows from it by the Young–Dupré equation.", "method": "r²SCAN+rVV10 with PAW at 450 eV, in the DFT code. The learned potential PET-MAD searched for the face's reconstruction and the film's placing, and DFT relaxed the lowest that it found, with the ceramic's lower half held and the film's outer layers rigid. There is no dipole correction. Each material's crystal and surface energy, and an insulator's band edges, were calculated once beforehand, and aren't among this design's timed runs.", "check_against_measurements": {"summary": "This method failed its check. The work of adhesion was compared with published wetting, mostly read at second hand. Nearly all is of liquid drops, whose works were divided by 0.78, the median ratio of the liquids' measured tensions to the calculated surface energies. On 27 pairs, changes were 0.65 J/m² off, where 0.45 was allowed and predicting none gives 0.61, and the values were 0.7 J/m² too high on average, perhaps because the measured faces were oxidised. Changes of metal on one crystal were 0.44 off, against 0.70, and changes of crystal 0.92, against 0.36. The angle was not scored, and the height and the barrier are unchecked. Only six of the listed crystals were compared, and no film of Sb, Bi or a compound.", "properties": {}}, "warnings": ["A barrier below about 1 eV may be no barrier at all, since r²SCAN's Fermi level stops near its own conduction edge, which lies up to 0.8 eV below HSE06's."], "caution": "Some of these results are doubtful; see the notes after them.", "work_of_adhesion_J_per_m2": 0.6, "work_to_part_J_per_m2": 1.27, "work_to_part_before_sides_relax_J_per_m2": 2.97, "work_to_part_by_PET_MAD_J_per_m2": 1.02, "given_back_as_sides_relax_J_per_m2": {"film": 1.04, "ceramic": 0.65}, "contact_angle_degrees": 0, "metal_surface_energy_J_per_m2": 0.3, "ceramic_surface_energy_mean_of_both_faces_J_per_m2": 3.4, "first_layer_above_highest_ceramic_atom_angstrom": 1.8, "first_layer_to_nearest_ceramic_atom": {"Sb–C": {"least_angstrom": 2.18, "mean_angstrom": 2.65, "film_atoms": 6, "film_atoms_near_the_least": 4, "near_means_within_angstrom": 0.35}, "Sb–Si": {"least_angstrom": 2.59, "mean_angstrom": 2.7, "film_atoms": 6, "film_atoms_near_the_least": 6, "near_means_within_angstrom": 0.35}}, "in_the_top_angstrom_of_a_cell_of_the_bare_face": "1 C and 1 Si", "area_angstrom2": 93.7, "film_principal_strains": [0.0055, -0.0422], "angle_as_laid_between_film_shortest_in_plane_bond_and_face_shortest_repeat_degrees": 31.2, "k_mesh": [6, 1, 1], "electron_barrier_with_HSE06_edges_eV": 0.51, "ceramic_HSE06_gap_on_its_mesh_eV": 2.22, "barrier_range_over_the_middle_atoms_eV": 0.28, "barrier_definition": "The bulk's HSE06 conduction edge, lined up on the electrostatic potential at the slab's middle atoms, less the slab's r²SCAN+rVV10 Fermi level. The range is the span of those atoms' line-ups. That span is between single sites of a thin, relaxed slab, and isn't the mean's error. In 173 test designs the innermost atoms alone moved the mean by at most about 0.25 eV.", "bulk_HSE06_and_r2SCAN_edges_seconds_on_16_CPUs": 9, "crystals": ["Sb is indexed in R-3m, with a = 4.328 Å, c = 11.344 Å, as DFT relaxed it. It started from the Crystallography Open Database's entry 9009655, which PET-MAD relaxed first."], "structure_relaxed_by_PET_MAD": {"cell_angstrom": [[0.0, 4.352, 0.0], [-21.539, 0.0, 0.0], [0.0, 0.0, 31.246]], "elements": ["C", "C", "C", "C", "C", "C", "C", "Si", "Si", "Si", "Si", "Si", "Si", "Si", "C", "C", "C", "C", "C", "C", "C", "Si", "Si", "Si", "Si", "Si", "Si", "Si", "C", "C", "C", "C", "C", "C", "C", "Si", "Si", "Si", "Si", "Si", "Si", "Si", "C", "C", "C", "C", "C", "C", "C", "Si", "Si", "Si", "Si", "Si", "Si", "Si", "C", "C", "C", "C", "C", "C", "C", "Si", "Si", "Si", "Si", "Si", "Si", "Si", "C", "C", "C", "C", "C", "C", "C", "Si", "Si", "Si", "Si", "Si", "Si", "Si", "Sb", "Sb", "Sb", "Sb", "Sb", "Sb", "Sb", "Sb", "Sb", "Sb", "Sb", "Sb", "Sb", "Sb", "Sb", "Sb", "Sb", "Sb", "Sb", "Sb", "Sb", "Sb", "Sb", "Sb", "Sb", "Sb", "Sb", "Sb", "Sb", "Sb", "Sb", "Sb", "Sb", "Sb", "Sb", "Sb"], "positions_angstrom": [[-16.917, 3.303, 5.5], [-13.84, 3.303, 5.5], [-10.763, 3.303, 5.5], [-7.686, 3.303, 5.5], [-4.609, 3.303, 5.5], [-1.532, 3.303, 5.5], [-19.994, 3.303, 5.5], [-18.455, 4.153, 5.724], [-15.378, 4.153, 5.724], [-12.301, 4.153, 5.724], [-9.224, 4.153, 5.724], [-6.147, 4.153, 5.724], [-3.07, 4.153, 5.724], [-21.532, 4.153, 5.724], [-18.459, 1.123, 7.006], [-15.382, 1.123, 7.006], [-12.304, 1.123, 7.006], [-9.228, 1.123, 7.006], [-6.15, 1.123, 7.006], [-3.073, 1.123, 7.006], [-21.536, 1.123, 7.006], [-16.92, 2.186, 6.974], [-13.843, 2.186, 6.974], [-10.766, 2.186, 6.974], [-7.689, 2.186, 6.974], [-4.612, 2.186, 6.974], [-1.535, 2.186, 6.974], [-19.997, 2.186, 6.974], [-16.924, 3.264, 8.569], [-13.847, 3.264, 8.569], [-10.77, 3.264, 8.569], [-7.693, 3.264, 8.569], [-4.616, 3.264, 8.569], [-1.539, 3.264, 8.569], [-20.001, 3.264, 8.569], [-18.462, 0.0, 8.569], [-15.385, 0.0, 8.569], [-12.308, 0.0, 8.569], [-9.231, 0.0, 8.569], [-6.154, 0.0, 8.569], [-3.077, 0.0, 8.569], [0.0, 0.0, 8.569], [-18.47, 1.084, 10.104], [-15.38, 1.09, 10.105], [-12.314, 1.094, 10.094], [-9.221, 1.087, 10.109], [-6.161, 1.089, 10.114], [-3.08, 1.097, 10.094], [0.004, 1.085, 10.102], [-16.915, 2.167, 10.088], [-13.847, 2.19, 10.116], [-10.777, 2.169, 10.085], [-7.692, 2.175, 10.123], [-4.608, 2.179, 10.094], [-1.545, 2.177, 10.095], [-20.005, 2.169, 10.119], [-16.921, 3.288, 11.609], [-13.844, 3.298, 11.692], [-10.768, 3.292, 11.594], [-7.693, 3.226, 11.742], [-4.609, 3.305, 11.619], [-1.552, 3.291, 11.607], [-20.006, 3.217, 11.726], [-18.472, -0.033, 11.625], [-15.381, 0.031, 11.695], [-12.306, 0.031, 11.675], [-9.231, -0.021, 11.637], [-6.156, -0.017, 11.646], [-3.068, 0.057, 11.682], [-21.548, -0.026, 11.638], [-18.405, 1.062, 13.153], [-15.407, 1.142, 13.186], [-12.273, 1.141, 13.151], [-9.304, 1.073, 13.174], [-6.09, 1.078, 13.183], [-3.07, 1.186, 13.182], [-21.613, 1.057, 13.141], [-16.889, 2.149, 13.066], [-13.838, 2.046, 13.12], [-10.806, 2.18, 13.064], [-7.699, 2.046, 13.3], [-4.577, 2.179, 13.09], [-1.543, 2.203, 13.129], [-20.026, 2.017, 13.274], [-0.92, -0.201, 14.882], [-20.05, 2.804, 15.739], [-10.09, -0.216, 14.811], [-5.332, 4.135, 14.831], [-17.706, -0.264, 14.772], [-13.638, 3.065, 15.696], [-2.473, 3.095, 17.495], [-17.408, 0.862, 17.402], [-7.699, 2.868, 15.791], [-4.396, 0.884, 17.432], [-15.537, 3.008, 17.904], [-12.06, 0.881, 16.801], [-3.586, 2.851, 20.455], [0.004, 0.675, 20.455], [-10.766, 2.851, 20.455], [-7.176, 0.675, 20.455], [-17.945, 2.851, 20.455], [-14.355, 0.675, 20.455], [-2.389, 0.675, 21.965], [-20.339, 2.851, 21.965], [-9.569, 0.675, 21.965], [-5.979, 2.851, 21.965], [-16.749, 0.675, 21.965], [-13.159, 2.851, 21.965], [-1.192, 2.851, 24.236], [-19.142, 0.675, 24.236], [-8.372, 2.851, 24.236], [-4.782, 0.675, 24.236], [-15.552, 2.851, 24.236], [-11.962, 0.675, 24.236], [-3.586, 2.851, 25.746], [0.004, 0.675, 25.746], [-10.766, 2.851, 25.746], [-7.176, 0.675, 25.746], [-17.945, 2.851, 25.746], [-14.355, 0.675, 25.746]]}, "structure_relaxed_by_DFT": {"cell_angstrom": [[0.0, 4.352, 0.0], [-21.539, 0.0, 0.0], [0.0, 0.0, 31.246]], "elements": ["C", "C", "C", "C", "C", "C", "C", "Si", "Si", "Si", "Si", "Si", "Si", "Si", "C", "C", "C", "C", "C", "C", "C", "Si", "Si", "Si", "Si", "Si", "Si", "Si", "C", "C", "C", "C", "C", "C", "C", "Si", "Si", "Si", "Si", "Si", "Si", "Si", "C", "C", "C", "C", "C", "C", "C", "Si", "Si", "Si", "Si", "Si", "Si", "Si", "C", "C", "C", "C", "C", "C", "C", "Si", "Si", "Si", "Si", "Si", "Si", "Si", "C", "C", "C", "C", "C", "C", "C", "Si", "Si", "Si", "Si", "Si", "Si", "Si", "Sb", "Sb", "Sb", "Sb", "Sb", "Sb", "Sb", "Sb", "Sb", "Sb", "Sb", "Sb", "Sb", "Sb", "Sb", "Sb", "Sb", "Sb", "Sb", "Sb", "Sb", "Sb", "Sb", "Sb", "Sb", "Sb", "Sb", "Sb", "Sb", "Sb", "Sb", "Sb", "Sb", "Sb", "Sb", "Sb"], "positions_angstrom": [[-16.917, 3.303, 5.5], [-13.84, 3.303, 5.5], [-10.763, 3.303, 5.5], [-7.686, 3.303, 5.5], [-4.609, 3.303, 5.5], [-1.532, 3.303, 5.5], [-19.994, 3.303, 5.5], [-18.455, 4.153, 5.724], [-15.378, 4.153, 5.724], [-12.301, 4.153, 5.724], [-9.224, 4.153, 5.724], [-6.147, 4.153, 5.724], [-3.07, 4.153, 5.724], [-21.532, 4.153, 5.724], [-18.459, 1.123, 7.006], [-15.382, 1.123, 7.006], [-12.304, 1.123, 7.006], [-9.228, 1.123, 7.006], [-6.15, 1.123, 7.006], [-3.073, 1.123, 7.006], [-21.536, 1.123, 7.006], [-16.92, 2.186, 6.974], [-13.843, 2.186, 6.974], [-10.766, 2.186, 6.974], [-7.689, 2.186, 6.974], [-4.612, 2.186, 6.974], [-1.535, 2.186, 6.974], [-19.997, 2.186, 6.974], [-16.924, 3.264, 8.569], [-13.847, 3.264, 8.569], [-10.77, 3.264, 8.569], [-7.693, 3.264, 8.569], [-4.616, 3.264, 8.569], [-1.539, 3.264, 8.569], [-20.001, 3.264, 8.569], [-18.462, 0.0, 8.569], [-15.385, 0.0, 8.569], [-12.308, 0.0, 8.569], [-9.231, 0.0, 8.569], [-6.154, 0.0, 8.569], [-3.077, 0.0, 8.569], [0.0, 0.0, 8.569], [-18.467, 1.095, 10.1], [-15.375, 1.095, 10.107], [-12.312, 1.096, 10.098], [-9.219, 1.09, 10.106], [-6.156, 1.092, 10.114], [-3.077, 1.104, 10.086], [0.008, 1.096, 10.096], [-16.91, 2.175, 10.086], [-13.842, 2.195, 10.12], [-10.775, 2.175, 10.086], [-7.689, 2.177, 10.126], [-4.604, 2.185, 10.094], [-1.543, 2.187, 10.088], [-20.004, 2.18, 10.118], [-16.918, 3.295, 11.601], [-13.838, 3.299, 11.704], [-10.766, 3.29, 11.585], [-7.686, 3.218, 11.74], [-4.596, 3.297, 11.615], [-1.547, 3.304, 11.585], [-20.003, 3.228, 11.718], [-18.47, -0.025, 11.618], [-15.378, 0.034, 11.697], [-12.296, 0.034, 11.683], [-9.229, -0.028, 11.637], [-6.146, -0.028, 11.645], [-3.063, 0.062, 11.667], [-21.548, -0.013, 11.632], [-18.405, 1.075, 13.143], [-15.404, 1.143, 13.204], [-12.263, 1.139, 13.175], [-9.301, 1.057, 13.165], [-6.075, 1.064, 13.178], [-3.048, 1.187, 13.182], [-21.614, 1.069, 13.134], [-16.889, 2.147, 13.044], [-13.833, 2.046, 13.129], [-10.785, 2.189, 13.07], [-7.698, 2.023, 13.305], [-4.573, 2.173, 13.099], [-1.53, 2.235, 13.11], [-20.03, 2.026, 13.265], [-0.965, -0.127, 14.837], [-20.088, 2.879, 15.713], [-10.122, -0.188, 14.816], [-5.342, 4.1, 14.81], [-17.726, -0.248, 14.735], [-13.649, 3.117, 15.72], [-2.314, 2.452, 17.175], [-17.575, 0.964, 17.278], [-7.71, 2.874, 15.766], [-4.206, 0.336, 17.453], [-15.648, 3.089, 17.789], [-12.182, 0.952, 16.966], [-3.68, 2.911, 20.208], [-0.09, 0.736, 20.208], [-10.86, 2.911, 20.208], [-7.27, 0.736, 20.208], [-18.04, 2.911, 20.208], [-14.45, 0.736, 20.208], [-2.484, 0.736, 21.718], [-20.433, 2.911, 21.718], [-9.663, 0.736, 21.718], [-6.074, 2.911, 21.718], [-16.843, 0.736, 21.718], [-13.253, 2.911, 21.718], [-1.287, 2.911, 23.99], [-19.236, 0.736, 23.99], [-8.467, 2.911, 23.99], [-4.877, 0.736, 23.99], [-15.647, 2.911, 23.99], [-12.057, 0.736, 23.99], [-3.68, 2.911, 25.5], [-0.09, 0.736, 25.5], [-10.86, 2.911, 25.5], [-7.27, 0.736, 25.5], [-18.04, 2.911, 25.5], [-14.45, 0.736, 25.5]]}, "work_of_adhesion_is_capped": "The calculated work to part is larger than the metal's own work of cohesion, so the work of adhesion is the latter. The work to part is the interface's, and a margin of under about 0.1 J/m² doesn't settle which would break first.", "notes_on_the_results": {"warnings": ["The first layer's atoms have moved sideways against one another by 1.1 Å in rms, so that layer has turned or rearranged under the rest of the film, and the results are for that structure. In PET-MAD this placing takes 1.02 J/m² to part, against a median of 0.82 for all 16.", "Relaxed from where they part, the two sides would give 1.72 J/m². The work to part is less, since a side lies lower when it's relaxed as it was first made.", "In every placing that PET-MAD tried, some atom left its layer, so this interface is not abrupt."]}, "run_times": ["search of a film's placings with PET-MAD (120 atoms): 142 s on 16 vCPUs (AMD EPYC).", "r²SCAN+rVV10 relaxation of a slab, 6 runs (36 to 120 atoms): 36 to 500 s each on 16 vCPUs (AMD EPYC, Intel Xeon).", "r²SCAN+rVV10 levels of a slab (120 atoms): 44 s on 16 vCPUs (AMD EPYC)."]}